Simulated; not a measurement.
{"formula": "SrMg3SiN4", "space_group": "I4_1/a", "property": "band gap under pressure", "method": {"name": "r²SCAN, from cells of slightly less and more volume with the shape and atoms relaxed, at 0 K", "program": "dft", "known_error": "In our tests of r²SCAN on nine mostly stiff crystals without moments, the gap's dE/d ln V was on average 1.0 eV from the measured one and its dE/dP 7 meV per GPa, though a soft crystal's error per GPa can be many times that."}, "notes": ["The remaining notes are on the crystal's structure and ground state.", "The gap in r²SCAN is typically 20 to 30% too narrow, by our tests."], "structure": {"origin_choice": 2, "cell": {"a": 11.519, "c": 13.543}, "sites": [["Sr", "16f", 0.2393, 0.0113, 0.3248], ["Mg", "16f", 0.0032, 0.3898, 0.8204], ["Mg", "16f", 0.0213, 0.4104, 0.5604], ["Mg", "16f", 0.0264, 0.4044, 0.0621], ["Si", "16f", 0.0358, 0.427, 0.3064], ["N", "16f", 0.0436, 0.096, 0.4171], ["N", "16f", 0.0531, 0.0767, 0.2001], ["N", "16f", 0.0804, 0.0749, 0.6856], ["N", "16f", 0.0934, 0.086, 0.9485]], "relaxed_in": "r²SCAN", "starting_structure": "a measured one from the Crystallography Open Database"}, "values": {"gap_slope_with_pressure_meV_per_GPa": 52.5, "gap_slope_with_log_volume_eV": -6.76, "least_direct_gap_slope_with_log_volume_eV": -7.13, "hydrostatic_bulk_modulus_GPa": 129}, "ground_state": {"method": "r²SCAN", "program": "dft", "energy_above_hull_meV_per_atom": 0, "band_gap_eV": 3.16, "magnetic_order": "none"}, "notes_on_the_results": {"notes": ["With 2% less and more volume (steps of 0.02 in ln V), and the shape and atoms relaxed, the pressure changes by +2.68 and −2.47 GPa, which is a bulk modulus of 129 GPa. Each 1% of volume changes a by 0.36% and c by 0.28%.", "The r²SCAN gap changes by +136 meV when squeezed and by −135 meV when stretched, so dE/d ln V is −6.76 eV and dE/dP is 52.5 meV per GPa.", "The least direct gap changes by +142 meV when squeezed and by −143 meV when stretched, so its dE/d ln V is −7.13 eV and its dE/dP is 55.3 meV per GPa."]}, "run_times": {"this_property": ["r²SCAN relaxation in a fixed cell, 5 runs (72 atoms, 4×4×4 k-mesh): from 38 s (2 steps) to 74 s (5 steps) on 16 vCPUs (AMD EPYC), summing to 4.6 min.", "r²SCAN single point with band energies, 3 runs (72 atoms, 16 k-points, bands at 31 k-points): 32 to 41 s each on 16 vCPUs (AMD EPYC), summing to 1.9 min.", "Together these used 1.7 vCPU-hours."]}}